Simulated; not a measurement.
{"formula": "Ca5P3F", "space_group": "P6_3/mcm", "property": "refractive index and optical absorption", "method": {"name": "r²SCAN by independent particles, moved to HSE06's gap, without excitons, local fields, phonons or spin–orbit coupling", "program": "dft", "known_error": "In our tests on 54 crystals with direct gaps over 1.2 eV, it missed the refractive index measured below the gap by 3% on average, while Abbe numbers were about a quarter too high, and absorption near the edge was often only half the measured."}, "notes": ["The onsets share the error of HSE06's gap. In our tests on 150 semiconductors to which it gave 1 to 4 eV, HSE06 missed the measured gap by 0.3 eV on average, and was up to about 1 eV too narrow in ionic ones."], "caution": "Some of these results are doubtful; see the notes after them.", "structure": {"cell": {"a": 8.237, "c": 6.509}, "sites": [["Ca", "4d", "1/3", "2/3", 0], ["Ca", "6g", 0.2468, 0, 0.25], ["P", "6g", 0.6086, 0, 0.25], ["F", "2b", 0, 0, 0]], "relaxed_in": "r²SCAN", "starting_structure": "a calculated one from the Open Quantum Materials Database"}, "values": {"refractive_index_at_long_wavelengths": 2.73, "electronic_permittivity": 7.47, "refractive_index_at_589_nm": 3.18, "refractive_index_at_589_nm_by_polarisation": {"across c": 3.21, "along c": 3.13}, "birefringence_at_long_wavelengths": 0.087, "birefringence_at_589_nm": 0.086, "abbe_number": null, "onset_of_direct_absorption_at_1_per_μm_eV": 1.52, "onset_above_band_gap_eV": 0.19, "onset_of_direct_absorption_at_10_per_μm_eV": 2.69, "direct_absorption_at_589_nm_per_μm": 3.5, "efficiency_of_an_ideal_solar_cell_0.5_μm_thick_by_direct_absorption_percent": 26.6}, "ground_state": {"method": "r²SCAN", "program": "dft", "energy_above_hull_meV_per_atom": 0, "magnetic_order": "none"}, "notes_on_the_results": {"notes": ["Every transition is moved up by 0.29 eV, which makes the least direct gap 1.33 eV, as in HSE06. That is also its band gap.", "The transition across r²SCAN's least direct gap, at Γ, is allowed: its Kane energy 2|p|²/m is 1.16 eV, as a mean over polarisations (0.00 across c and 3.5 along c). That is summed over the 2 transitions within about 0.03 eV of the lowest.", "Some polarisation reaches 1 per μm at 1.38 eV, and at 2.07 eV all of them do, a spread of 0.70 eV. By axis, it is first reached at 2.07 eV across c and 1.38 eV along c.", "Up to 8 eV, the mean ε₂, smoothed, has peaks of 11 at 3.2 eV, 12 at 4.1 eV and 7.2 at 6.6 eV.", "Light of 589 nm lies above the direct gap, so the index there is the real part of a complex one, which we haven't tested and which can change fast with the wavelength. The mean index rises by 0.3093 from 656 to 486 nm, for an Abbe number of 7.1, which doesn't count, since the crystal absorbs at or near those wavelengths.", "Sunlight (AM1.5G) offers 35.3 mA/cm² above the band gap of 1.33 eV, of which a film 500 nm thick on a mirror, with no reflection at its front, absorbs 28.2. With only the radiative loss of a perfect absorber with that gap, a film's efficiency would be 26.6%.", "The remaining notes are on the crystal's structure and ground state.", "At its size, the gap in r²SCAN is typically 20 to 40% too narrow, by our tests, and can be under half the real one."]}, "run_times": {"this_property": ["HSE06 single point with band energies (18 atoms, 4×4×4 k-mesh, bands at 3 k-points): 40 s on 16 vCPUs (AMD EPYC).", "r²SCAN single point with independent-particle optics, 2 runs (18 atoms, 80 k-points): 23 s (1 k-point for the optics, 76 empty bands) and 10 min (123 empty bands) on 4 vCPUs (AMD EPYC).", "Together these used 52 vCPU-minutes."]}}